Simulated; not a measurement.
{"formula": "Ti9Mn2Ru18B8", "space_group": "P4/mbm", "property": "relaxed structure and formation energy", "method": {"name": "r²SCAN", "program": "dft", "known_error": "On magnetic metals in our tests, it missed measured formation enthalpies by 0.08 eV per atom and volumes by 2% on average. Its competing phases and elements may have used any of our builds. Put on one zero, their energies agreed within 0.13 meV per atom in nine of ten, but about one magnetic run in fifty ended in another state."}, "notes": ["A learned potential took the relaxation's first steps, and DFT finished it. No distortion of lower symmetry was looked for, except any that an order of spins or orbitals brings, so the crystal may be unstable against one.", "The hull is built from a list of measured and predicted phases of these elements, in the same method. Most of those were relaxed by a learned potential and then loosely by DFT, which in a few left the potential's cell as it was.", "In our tests the cohesive energies of 22 transition metals missed by 0.4 eV per atom on average, and a compound carries its elements' errors in proportion.", "The states at the Fermi level are averaged over about 0.1 eV.", "A label such as Ti1 counts that element's sites, in the structure's order.", "Our list of phases has no other structure of this formula, so none was compared.", "r²SCAN can give a metal moments that are too large, or that the real one lacks, and can choose the wrong order."], "structure": {"cell": {"a": 17.538, "c": 2.98}, "sites": [["Ti", "2a", 0, 0, 0], ["Ti", "4g", 0.172, 0.672, 0], ["Ti", "4g", 0.3031, 0.8031, 0], ["Ti", "8i", 0.0355, 0.813, 0], ["Mn", "4g", 0.0495, 0.5495, 0], ["Ru", "4h", 0.417, 0.917, 0.5], ["Ru", "8j", 0.0516, 0.6712, 0.5], ["Ru", "8j", 0.0691, 0.0981, 0.5], ["Ru", "8j", 0.0809, 0.2541, 0.5], ["Ru", "8j", 0.1684, 0.7894, 0.5], ["B", "8i", 0.0376, 0.335, 0], ["B", "8i", 0.1211, 0.1697, 0]], "relaxed_in": "r²SCAN", "before_relaxation": {"source": "a calculated one from the Materials Project", "space_group": "P4/mbm", "cell": {"a": 17.618, "c": 2.979}, "sites": [["Ti", "2a", 0, 0, 0], ["Ti", "4g", 0.1726, 0.6726, 0], ["Ti", "4g", 0.3036, 0.8036, 0], ["Ti", "8i", 0.036, 0.8138, 0], ["Mn", "4g", 0.0461, 0.5461, 0], ["Ru", "4h", 0.4185, 0.9185, 0.5], ["Ru", "8j", 0.052, 0.6671, 0.5], ["Ru", "8j", 0.0691, 0.0984, 0.5], ["Ru", "8j", 0.0799, 0.2548, 0.5], ["Ru", "8j", 0.1685, 0.7896, 0.5], ["B", "8i", 0.036, 0.3354, 0], ["B", "8i", 0.1209, 0.1702, 0]]}}, "values": {"formation_energy_eV_per_atom": -0.632, "energy_above_hull_meV_per_atom": 1, "cohesive_energy_eV_per_atom": 6.35, "band_gap_eV": 0.0, "states_at_fermi_level_per_eV_per_atom": 0.38, "unenhanced_sommerfeld_coefficient_mJ_per_K2_per_mol_of_atoms": 0.89, "density_g_per_cm3": 8.86, "volume_Å3_per_atom": 12.39, "magnetic_order": "antiferromagnetic", "kind_of_order_is_decided_in_this_method": true, "net_moment_μB_per_formula_unit": 0.0, "dimensions_of_bonding": 3, "is_polar": false, "nearest_neighbours_Å": {"Ru–B": 2.15, "Mn–Mn": 2.46, "Ti–Ru": 2.54, "Ti–B": 2.62}, "neighbours": {"Ti1": "8 Ru at 2.58 Å and 6 Ti (2 at 2.98 and 4 at 3.34 Å)", "Ti2": "8 Ru (4 at 2.54 and 4 at 2.59 Å), 5 Ti (2 at 2.98, 1 at 3.25 and 2 at 3.44 Å) and 1 Mn at 3.04 Å", "Ti3": "10 Ru (4 at 2.66, 4 at 2.80 and 2 at 3.19 Å), 4 B (2 at 2.69 and 2 at 2.85 Å) and 3 Ti (2 at 2.98 and 1 at 3.25 Å)", "Ti4": "3 B (1 at 2.62, 1 at 2.76 and 1 at 2.89 Å), 10 Ru at 2.78 to 2.91 Å and 4 Ti (2 at 2.98, 1 at 3.34 and 1 at 3.44 Å)", "Mn": "3 Mn (1 at 2.46 and 2 at 2.98 Å), 2 B at 2.54 Å, 8 Ru (4 at 2.60 and 4 at 2.82 Å) and 1 Ti at 3.04 Å", "Ru1": "4 B at 2.22 Å, 6 Ru (2 at 2.82, 2 at 2.86 and 2 at 2.98 Å), 4 Mn at 2.82 Å and 2 Ti at 3.19 Å", "Ru2": "2 B at 2.16 Å (87° apart), 4 Ti (2 at 2.59 and 2 at 2.91 Å), 2 Mn at 2.60 Å and 6 Ru at 2.67 to 2.98 Å", "Ru3 and Ru5": "2 B at 2.15 to 2.16 Å (87 to 88° apart), 6 Ti at 2.54 to 2.83 Å and 6 Ru at 2.73 to 3.00 Å", "Ru4": "4 B (2 at 2.19 and 2 at 2.22 Å), 4 Ti (2 at 2.66 and 2 at 2.79 Å) and 6 Ru at 2.67 to 2.98 Å", "B1": "6 Ru (2 at 2.16, 2 at 2.19 and 2 at 2.22 Å), 1 Mn at 2.54 Å and 2 Ti at 2.85 and 2.89 Å", "B2": "6 Ru (2 at 2.15, 2 at 2.16 and 2 at 2.22 Å) and 3 Ti (1 at 2.62, 1 at 2.69 and 1 at 2.76 Å)"}, "lowest_mixture_of_other_formulas": [{"formula": "Ti8Mn3Ru18B8", "space_group": "Cmmm", "share_of_atoms": 0.667, "formation_energy_eV_per_atom": -0.598, "structure_is_from": "the Materials Project"}, {"formula": "Ti11Ru18B8", "space_group": "P4/mbm", "share_of_atoms": 0.333, "formation_energy_eV_per_atom": -0.702, "structure_is_by_analogy": true}], "energy_above_that_mixture_meV_per_atom": 1}, "notes_on_the_results": {"notes": ["The formation energy is relative to ω-Ti (lower in r²SCAN than its usual form), antiferromagnetic δ-Mn (lower in r²SCAN than its usual form), hcp Ru and α-rhombohedral B.", "The relaxed crystal is itself among the listed phases, one from the Materials Project, and the Materials Project or the COD lists a sample in its space group."]}, "run_times": {"relaxation_and_ground_state": ["The learned potential PET-OMat, first guess at the structure, which DFT may not use (74 atoms): 9 s on 4 vCPUs (Intel Xeon).", "r²SCAN single point, 2 runs (74 atoms, spin-polarised): 75 s (10 k-points) and 3.8 min (88 k-points) on 4 vCPUs.", "r²SCAN single point, 11 runs (spin-polarised): from 33 s (74 atoms, 48 k-points, light settings) to 5.7 min (148 atoms, 16 k-points, light settings) on 16 vCPUs, summing to 26 min.", "r²SCAN relaxation, 2 runs (spin-polarised): 8.4 min (74 atoms, 56 k-points, 8 steps) and 14 min (148 atoms, 32 k-points, 6 steps) on 16 vCPUs (Intel Xeon).", "r²SCAN single point with band energies (148 atoms, 48 k-points, bands at 62 k-points, spin-polarised): 24 min on 16 vCPUs (Intel Xeon).", "Together these used 19 vCPU-hours."]}}